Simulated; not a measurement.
{"series": "Al on In's site in different crystals, at a charge of 0, as a scatterer of heat", "what_changes": "the host, in order of its own conductivity", "about": "These values are gathered from the members' own records, and the series may have further members that aren't given here. A pair of members is compared in the methods that have both. The methods disagree on it if two put it in opposite orders, each by more than any stated margin, and it's otherwise too close to tell if one is within that margin. Signs are counted likewise. A percentage is null where the mean size is within the margin. Agreement between methods doesn't show that they're right.", "quantities": [{"quantity": "the thermal resistivity that 1e20 defects per cm³ add at 300 K, in m K/kW", "methods_and_checks": ["Each value is from VASP's force constants in that method, our T-matrix for one defect, and phono3py's Boltzmann equation, with our own sum over the three lowest branches. HSE06 and PBEsol take part of their force constants from r²SCAN, so the three aren't independent. Scattering by free carriers is left out, and for dopants that give them the measured added resistivity is typically four times r²SCAN's. For other impurities r²SCAN's is typically off by a factor of 1.6, either way. Both missed our pass mark of 1.5. Defects nearly always lower the conductivity, so the tally of signs says little here."], "members": [{"member": "In2O3", "note": "It's at 8a (0, 0, 0).", "r²SCAN": 4.9, "HSE06": 4.41, "PBEsol": 5.04}, {"member": "ordered InGaZnO4", "r²SCAN": 3.22, "HSE06": 3.0, "PBEsol": 3.36}, {"member": "InAs", "r²SCAN": 11.9, "HSE06": 10.2, "PBEsol": 13.0}, {"member": "InP", "r²SCAN": 13.9, "HSE06": 12.6, "PBEsol": 14.3}, {"member": "InN", "r²SCAN": 7.51, "HSE06": 6.74, "PBEsol": 7.47}], "agreement": {"all methods": {"on_each_member's_sign": {"agree": 5, "disagree": 0}, "on_each_pair's_order": {"agree": 10, "disagree": 0}}, "HSE06 against r²SCAN": {"on_each_member's_sign": {"agree": 5, "disagree": 0}, "on_each_pair's_order": {"agree": 10, "disagree": 0}, "mean_difference": -0.896, "mean_absolute_difference_as_percent_of_the_mean_size": 10.8, "mean_absolute_difference_in_changes_between_members_as_percent_of_their_mean_size": 13.3}, "PBEsol against r²SCAN": {"on_each_member's_sign": {"agree": 5, "disagree": 0}, "on_each_pair's_order": {"agree": 10, "disagree": 0}, "mean_difference": 0.348, "mean_absolute_difference_as_percent_of_the_mean_size": 4.4, "mean_absolute_difference_in_changes_between_members_as_percent_of_their_mean_size": 9.0}}}, {"quantity": "the fall in the conductivity, as a mean over directions, at 300 K with 1e20 defects per cm³, in per cent", "methods_and_checks": ["Each value is from VASP's force constants in that method, our T-matrix for one defect, and phono3py's Boltzmann equation, with our own sum over the three lowest branches. HSE06 and PBEsol take part of their force constants from r²SCAN, so the three aren't independent. Scattering by free carriers is left out, and for dopants that give them the measured added resistivity is typically four times r²SCAN's. For other impurities r²SCAN's is typically off by a factor of 1.6, either way. Both missed our pass mark of 1.5. Defects nearly always lower the conductivity, so the tally of signs says little here."], "members": [{"member": "In2O3", "note": "It's at 8a (0, 0, 0).", "r²SCAN": 5.9, "HSE06": 5.1, "PBEsol": 5.8}, {"member": "ordered InGaZnO4", "r²SCAN": 7.4, "HSE06": 7.1, "PBEsol": 7.3}, {"member": "InAs", "r²SCAN": 23.2, "HSE06": 22.5, "PBEsol": 21.9}, {"member": "InP", "r²SCAN": 46.9, "HSE06": 46.9, "PBEsol": 42.9}, {"member": "InN", "r²SCAN": 46.1, "HSE06": 46.3, "PBEsol": 44.8}], "agreement": {"margin": 1.0, "all methods": {"on_each_member's_sign": {"agree": 5, "disagree": 0}, "on_each_pair's_order": {"agree": 9, "disagree": 0, "too_close_to_tell": 1}}, "HSE06 against r²SCAN": {"on_each_member's_sign": {"agree": 5, "disagree": 0}, "on_each_pair's_order": {"agree": 9, "disagree": 0, "too_close_to_tell": 1}, "mean_difference": -0.32, "mean_absolute_difference_as_percent_of_the_mean_size": 1.5, "mean_absolute_difference_in_changes_between_members_as_percent_of_their_mean_size": 2.2}, "PBEsol against r²SCAN": {"on_each_member's_sign": {"agree": 5, "disagree": 0}, "on_each_pair's_order": {"agree": 9, "disagree": 0, "too_close_to_tell": 1}, "mean_difference": -1.36, "mean_absolute_difference_as_percent_of_the_mean_size": 5.3, "mean_absolute_difference_in_changes_between_members_as_percent_of_their_mean_size": 7.5}}}, {"quantity": "the guest's mean stiffness against being moved alone, as a change in per cent from that of the atom that it replaces", "methods_and_checks": ["Each value is from VASP's force constants in that method, our T-matrix for one defect, and phono3py's Boltzmann equation, with our own sum over the three lowest branches. HSE06 and PBEsol take part of their force constants from r²SCAN, so the three aren't independent. Scattering by free carriers is left out, and for dopants that give them the measured added resistivity is typically four times r²SCAN's. For other impurities r²SCAN's is typically off by a factor of 1.6, either way. Both missed our pass mark of 1.5."], "members": [{"member": "In2O3", "note": "It's at 8a (0, 0, 0).", "r²SCAN": -22.0, "HSE06": -25.0, "PBEsol": -22.0}, {"member": "ordered InGaZnO4", "r²SCAN": -19.0, "HSE06": -22.0, "PBEsol": -18.0}, {"member": "InAs", "r²SCAN": 4.0, "HSE06": 3.0, "PBEsol": 4.0}, {"member": "InP", "r²SCAN": 5.0, "HSE06": 4.0, "PBEsol": 5.0}, {"member": "InN", "r²SCAN": 15.0, "HSE06": 11.0, "PBEsol": 14.0}], "agreement": {"margin": 2.0, "all methods": {"on_each_member's_sign": {"agree": 5, "disagree": 0}, "on_each_pair's_order": {"agree": 9, "disagree": 0, "too_close_to_tell": 1}}, "HSE06 against r²SCAN": {"on_each_member's_sign": {"agree": 5, "disagree": 0}, "on_each_pair's_order": {"agree": 9, "disagree": 0, "too_close_to_tell": 1}, "mean_difference": -2.4, "mean_absolute_difference_as_percent_of_the_mean_size": 18.5, "mean_absolute_difference_in_changes_between_members_as_percent_of_their_mean_size": 8.2}, "PBEsol against r²SCAN": {"on_each_member's_sign": {"agree": 5, "disagree": 0}, "on_each_pair's_order": {"agree": 9, "disagree": 0, "too_close_to_tell": 1}, "mean_difference": 0.0, "mean_absolute_difference_as_percent_of_the_mean_size": 3.1, "mean_absolute_difference_in_changes_between_members_as_percent_of_their_mean_size": 4.1}}}]}